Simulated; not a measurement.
{"fragment": "SiCl4", "formula": "SiCl4", "covered_by": "Si*, 3 in the cell, or 2.6 a nm²", "face": "NiSi(111)", "about": "Part of a network of reactions for the thermal atomic layer deposition of NiSi on itself. The slab was cut from the crystal at rev-vdW-DF2's lattice (a = 5.156, b = 3.364, c = 5.600 Å), and is 8.2 Å thick, with its lowest 57% of atoms held and Ni and Si outermost. In rev-vdW-DF2 it had the lowest surface energy, by only 1 to 3%, of 39 endings of 9 low-index faces that aren't polar, each in its smallest cell, at chemical potentials midway between those of the film's equilibria with its two neighbouring solids. In rev-vdW-DF2's tests of this slab with Cl, CO and an adatom, a finer k-mesh than the energies' moved an energy of adsorption by up to 0.01 eV (0.8%), a wider cell (where the site was the same) by 0.009 eV (0.7%), and more held layers by 0.03 eV (2.3%), where the percentages are of those energies' mean size.", "method": "Plane-wave PAW DFT in our DFT code. rev-vdW-DF2 made the structures and vibrations, from starts that learned potentials proposed, and r²SCAN+rVV10, optB88-vdW and RPBE are single points on those structures. optB88-vdW is close kin to rev-vdW-DF2, so their agreement shows little. RPBE has no dispersion, so it binds large fragments too weakly, to the slab and to each other. A star marks what is adsorbed. Energies are electronic, with no zero-point energy unless they say so. PET-MAD ran with D3 dispersion. The slab is Ni42Si48, with its lowest 51 atoms held, in a cell of 1.16 nm² by 27.5 Å, with a dipole correction. Its k-mesh is 2×2 shifted for structures and 3×3 shifted for energies, which are extrapolated from a Gaussian smearing of 0.2 eV. Each energy had a search for lower electronic states. rev-vdW-DF2's also tested for a magnet, and the other methods have spin only where it found one. In a bond or a structure the slab's atoms are marked (s) and the layer's (l), and z is from the slab's highest atom under the layer alone. Atoms count as bonded within 1.22 times the sum of their covalent radii plus 0.1 Å, and hollows of different stacking aren't told apart. Wavenumbers are with the slab held still, so by the reduced mass the stretch of a bond to one of its atoms is too low, by up to about half where that atom is much the lighter. The layer is held still too, so the stretch of a heavy atom's bond to one of its light atoms can be several times too low. The layer serves as the surface. Its atoms stay near their places in the lowest arrangement found in which all touch the slab, and none of the slab's moves by over about 1.8 Å. Each energy is taken against that layer alone. Whatever the equation names is added to the whole layer. Whether such a layer would form, or last at a process's temperature, isn't tested here.", "the_layer_alone_in_rev-vdW-DF2": {"copies_by_their_bonds": {"Si to 2 Ni and 3 Si": 3}}, "known_errors": ["Against 9 binding energies of H, O and small molecules on Ru, Rh and Ir, derived from measurements, the mean absolute error was 0.33 eV (29% of the mean size) in rev-vdW-DF2, 0.49 (43%) in r²SCAN+rVV10, 0.33 (29%) in optB88-vdW and 0.29 (25%) in RPBE. In rev-vdW-DF2, all of them were too strong. RPBE's error is mostly that of NH₃ and two alkanes, which it binds too weakly or not at all. In rev-vdW-DF2, 7 differences between them of over 0.2 eV (0.61 on average) were 25% off, and 100% had the right sign. So rev-vdW-DF2 missed our pass mark (0.2 eV and 25%, with differences under 50% off and 85% right in sign). Trends between faces are barely tested. No measured case had a halogen, a precursor or a large ligand, or was on Mo or a compound.", "That check is of clean faces. Among spectators only two values were checked, water's binding among O on Ru and CO's barrier to burning among O on Rh (with 0.44 of a layer, against the measured 0.5), and the mean absolute error was 0.18 eV (20% of the mean size) in rev-vdW-DF2, 0.33 (37%) in r²SCAN+rVV10, 0.18 (21%) in optB88-vdW and 0.27 (30%) in RPBE. These are too few for a pass.", "A lower arrangement may exist. A fragment that is no step's reactant has seldom had such a start.", "Of 161 random states and tops on covered faces, a search twice as long from another seed found one lower by over 0.1 eV for 29 (18%), by 1.12 eV at most, and only a higher one for 25. It found one for 1 of the 2 that had none.", "In 14 random cases with no spin in the narrower cells, VASP's r²SCAN+rVV10 gave the saddles' heights over their two ends within 0.008 eV of this program's on average (1.0% of their mean size), and 0.04 eV at worst."], "search": "The learned potential PET-MAD relaxed 112 starts, and then 96 changes to the lowest. The starts brought the free molecule down onto the layer, so a lower form may lie behind a barrier. Another learned potential relaxed the lowest again, with more starts. DFT relaxed 5 of the proposed structures.", "reaction": "SiCl4(g) → SiCl4*", "its_energy_eV": {"covered": {"rev-vdW-DF2": -0.42, "r²SCAN+rVV10": -0.43, "optB88-vdW": -0.54, "RPBE": 0.24, "range": "0.78 eV, 191% of their mean size (0.12 eV without RPBE)", "signs": "differ, but only by RPBE's"}, "clean": {"rev-vdW-DF2": -0.41, "r²SCAN+rVV10": -0.44, "optB88-vdW": -0.52, "RPBE": 0.24}}, "rise_from_the_clean_face_eV": {"rev-vdW-DF2": -0.01, "r²SCAN+rVV10": 0.01, "optB88-vdW": -0.02, "RPBE": 0.0, "range": "0.03 eV, of values near zero (0.03 eV without RPBE)", "signs": "too near zero to tell"}, "in_rev-vdW-DF2": {"bonded": "no bond to the slab", "bonded_on_the_clean_face": "no bond to the slab", "bonds_to_the_slab_Å": "none, and the nearest contact is 3.66 Å", "own_bonds_Å": {"Cl1–Si2": 2.03, "Si2–Cl3": 2.04, "Si2–Cl4": 2.04, "Si2–Cl5": 2.04}, "bader_charge_e": -0.04, "bader_charges_e": {"Cl1": -0.71, "Si2": 2.86, "Cl3": -0.73, "Cl4": -0.73, "Cl5": -0.73}, "work_function_eV": {"the_layer_alone": 4.85, "with_it": 4.73}, "wavenumbers_cm-1": "7 12 20 29 35 35 138 139 204 206 207 394 575 579 593", "structure_Å": "Cl1 0.00 0.00 6.01; Si2 0.12 0.24 3.99; Cl3 0.97 -1.42 3.17; Cl4 1.25 1.87 3.56; Cl5 -1.76 0.50 3.23"}, "run_times": ["a search for a fragment's layers with the learned potential PET-MAD (111 atoms): 1,681 s on 16 vCPUs (AMD EPYC).", "anneals by molecular dynamics, and relaxations with a learned potential, and not DFT (93 atoms): 109 s on one shared H100.", "relaxations with a learned potential, and not DFT, 2 runs (93 to 98 atoms): 1 to 19 s each on one shared H100.", "rev-vdW-DF2 relaxation of a slab in our DFT code, 7 runs (93 to 98 atoms): 56 to 402 s each on 16 vCPUs (AMD EPYC).", "rev-vdW-DF2 single point on a slab in our DFT code, with a search for lower electronic states, 4 runs (93 to 98 atoms): 30 to 416 s each on 16 vCPUs (AMD EPYC).", "a search for a fragment's poses with the learned potential PET-MAD (98 atoms): 709 s on 16 vCPUs (AMD EPYC).", "r²SCAN+rVV10 single point on a slab in our DFT code, with a search for lower electronic states, 2 runs (93 to 98 atoms): 183 to 434 s each on 16 vCPUs (AMD EPYC, Intel Xeon).", "optB88-vdW single point on a slab in our DFT code, with a search for lower electronic states, 2 runs (93 to 98 atoms): 51 to 59 s each on 16 vCPUs (AMD EPYC).", "RPBE single point on a slab in our DFT code, with a search for lower electronic states, 2 runs (93 to 98 atoms): 44 to 65 s each on 16 vCPUs (AMD EPYC).", "rev-vdW-DF2 force constants of an adsorbate by finite differences in our DFT code (98 atoms): 553 s on 16 vCPUs (AMD EPYC)."]}